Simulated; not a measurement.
{"formula": "Sr2Pd4Ga3Bi", "space_group": "P-4m2", "property": "Bader charges", "method": {"name": "r²SCAN, with Bader's analysis of the density", "program": "our DFT code", "known_error": "In our tests on over 100 crystals, our DFT code's and VASP's mean charges of an element differed by 0.01 e in the median, and by about 0.3 e at most, in perchlorates, where our DFT code's match a calculation with all the electrons."}, "notes": ["Sites are numbered by element in the order of the structure's list, and are given only where an element's atoms differ by 0.05 e or more.", "A Bader charge is not an oxidation state: in a salt it's usually smaller, and in an alloy it also counts how the atoms share the space.", "Our own script averages the atoms' charges, and gives any maximum of the density on a bond between two like atoms of a non-metal or metalloid to those atoms.", "Electrons between the atoms, as in an electride, count as an atom's unless the density has a maximum there.", "The values leave out spin–orbit coupling."], "values": {"mean_charges_e": {"Sr": 1.43, "Pd": -0.84, "Ga": 0.18, "Bi": -0.04}, "charges_of_unlike_sites_e": {"Pd1": -0.76, "Pd2": -0.76, "Pd3": -0.92, "Ga1": 0.12, "Ga2": 0.21}, "mean_basin_volumes_Å3": {"Sr": 18.9, "Pd": 23.7, "Ga": 17.8, "Bi": 26.7}}, "structure": {"cell": {"a": 4.511, "c": 10.451}, "sites": [["Sr", "2g", 0, 0.5, 0.2376], ["Pd", "1a", 0, 0, 0], ["Pd", "1b", 0.5, 0.5, 0], ["Pd", "2g", 0, 0.5, 0.649], ["Ga", "1c", 0.5, 0.5, 0.5], ["Ga", "2g", 0, 0.5, 0.8885], ["Bi", "1d", 0, 0, 0.5]], "relaxed_in": "r²SCAN", "starting_structure": "a calculated one from the Alexandria database"}, "ground_state": {"method": "r²SCAN", "program": "our DFT code", "energy_above_hull_meV_per_atom": 125, "magnetic_order": "none"}, "run_times": {"this_property": ["Our DFT code, r²SCAN single point with Bader charges (10 atoms, 432 k-points): 2.0 min on 4 vCPUs (Intel Xeon)."]}}